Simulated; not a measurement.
{"formula": "ZrGa3", "space_group": "I4/mmm", "property": "surface energy and work function", "of": {"face": "(1 1 4)", "termination": "ZrGa3, with ZrGa3 at 2.35 Å beneath it as cut"}, "method": {"name": "r²SCAN on a slab", "program": "dft", "known_error": "In our r²SCAN tests, work functions were 0.2 eV too low on average and up to 0.7 (37 faces of 16 crystals), and five elements' mean surface energies within 21% of measurement; compounds' are untested."}, "notes": ["The surface stress is rough: in our test on one face of a metal, it went from 0.8 to 1.9 N/m with the mesh and the thickness.", "The cut breaks 20.7 Ga–Ga (2.79 to 2.97 Å) and 20.7 Zr–Ga (2.80 to 3.03 Å) bonds per nm², for the two new faces together.", "The slab is bare and stoichiometric. A learned potential (PET-OMat) chose its cut and starting positions, from which r²SCAN relaxed it. A reconstruction may have been missed, and no other thickness was tried."], "structure": {"cell": {"a": 3.951, "c": 17.465}, "sites": [["Zr", "4e", 0, 0, 0.1184], ["Ga", "4c", 0, 0.5, 0], ["Ga", "4d", 0, 0.5, 0.25], ["Ga", "4e", 0, 0, 0.3767]], "relaxed_in": "r²SCAN", "starting_structure": "a calculated one from the Materials Project", "slab": {"atoms": 40, "thickness_A": 11.8, "surface_cell": {"a": 5.59, "b": 10.74, "gamma": 74.9}}}, "values": {"surface_energy_J_per_m2": 1.15, "work_function_eV": 4.17, "tensile_surface_stress_averaged_over_directions_N_per_m": 2.4, "outer_atoms_move_out_from_slab_middle_A": {"Zr": -0.09, "Ga": {"least": -0.17, "greatest": 0.33}}}, "ground_state": {"method": "r²SCAN", "program": "dft", "energy_above_hull_meV_per_atom": 0, "magnetic_order": "none"}, "run_times": {"this_property": ["The learned potential PET-OMat, first guess at the structure, which DFT may not use (8 atoms): 7 s on 4 vCPUs (Intel Xeon).", "The learned potential PET-OMat, screening and relaxations of candidate slabs, 3 runs (at most 112 atoms): from 28 s (1 face) to 3.7 min (14 faces) on 16 vCPUs (AMD EPYC), summing to 5.0 min.", "r²SCAN relaxation in a fixed cell, 4 runs (cell with vacuum): from 36 s (16 atoms, 100 k-points, 5 steps) to 82 s (48 atoms, 20 k-points, 5 steps) on 16 vCPUs (Intel Xeon), summing to 4.7 min.", "r²SCAN single point, 5 runs: from 27 s (16 atoms, 714 k-points) to 2.1 min (48 atoms, 42 k-points, cell with vacuum) on 16 vCPUs, summing to 5.8 min.", "r²SCAN single point, 3 runs: from 59 s (8 atoms, 1,568 k-points) to 97 s (8 atoms, 1,428 k-points) on 4 vCPUs (Intel Xeon), summing to 3.7 min.", "Together these used 4.4 vCPU-hours.", "These runs were for 4 cuts of its faces together."]}}